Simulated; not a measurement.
{"formula": "HoB2", "space_group": "P6/mmm", "property": "relaxed structure and ground state", "method": {"name": "rVV10", "program": "VASP 6.6.1", "in_general": "The crystal is relaxed with density functional theory in VASP, a plane-wave PAW code, using rVV10, a nonlocal van der Waals functional, with spin. DFT starts from a learned potential's guess (PET-MAD or PET-OMat) where that lies near the starting structure, and from the starting structure too where the guess goes far. A few collinear magnetic orders are tried wherever a moment survives, and the relaxation keeps the starting symmetry unless such an order lowers it. All this is at 0 K, for perfectly ordered crystals, without zero-point energy, spin–orbit coupling or a Hubbard U. VASP gives the energies, forces and stresses, and our own optimiser moves the atoms and the cell, with the stress corrected for the finite cutoff.", "caveats": ["Holding 4f in the core can leave false steps in formation energy against La and Lu, which keep it in the valence. We haven't measured them in rVV10. A frozen 4f shell overstates the lanthanides' contraction. In our r²SCAN tests against measured cells, insulators' volumes were typically 2% too large with Pr or Nd and 1 to 2% too small with Dy to Tm, against 0.5% too large with Y, La or Lu.", "Our PAW files hold the 4f electrons of Ho in the core, as those of a trivalent ion, so its 4f moments and levels are left out unless a method treats that shell by name."]}, "notes": ["Ho is calculated as trivalent, with its 4f electrons held in the core, so their moment and levels are left out.", "Holding 4f in the core can leave false steps in formation energy against La and Lu, which keep it in the valence. We haven't measured them in rVV10. A frozen 4f shell overstates the lanthanides' contraction. In our r²SCAN tests against measured cells, insulators' volumes were typically 2% too large with Pr or Nd and 1 to 2% too small with Dy to Tm, against 0.5% too large with Y, La or Lu."], "values": {"volume_Å3_per_atom": 12.05, "density_g_per_cm3": 8.57, "formation_energy_eV_per_atom": -0.54, "band_gap_eV": 0.0, "magnetic_order_without_4f_moments": "none"}, "structure": {"cell": {"a": 3.287, "c": 3.863}, "sites": [["Ho", "1a", 0, 0, 0], ["B", "2d", "1/3", "2/3", 0.5]], "relaxed_in": "rVV10", "starting_structure": "a measured one from the Crystallography Open Database", "before_relaxation": {"space_group": "P6/mmm", "cell": {"a": 3.281, "c": 3.813}, "sites": [["Ho", "1a", 0, 0, 0], ["B", "2d", "1/3", "2/3", 0.5]]}}, "measured": ["Measured at an unlisted temperature: a = 3.281 Å and c = 3.813 Å (Institute of Physics, Conference Series 37, 255, 1978; COD 1510717). The relaxed volume is 1.7% larger."], "notes_on_the_results": {"notes": ["Relaxed HoB₂: space group P6/mmm, 3 atoms in the primitive cell, 12.05 Å³ per atom, 8.57 g/cm³", "Neighbours: Ho has 12 B at 2.71 Å and 6 Ho at 3.29 Å. B has 3 B at 1.90 Å and 6 Ho at 2.71 Å.", "Formation energy: −0.540 eV per atom, from hcp Ho (space group P6_3/mmc) and α-rhombohedral B (space group R-3m).", "Magnetism: no moments. No lower state came from starting with parallel spins. Ho's 4f moment is left out, since its 4f electrons are held in the core.", "Band gap (rVV10): none, so it is a metal. The density of states at the Fermi level, averaged over about 0.1 eV, is 0.32 per eV per atom."]}, "run_times": {"this_calculation": ["VASP, rVV10 single point, 3 runs (3 atoms, light settings): from 10 s (180 k-points, spin-polarised) to 13 s (800 k-points, spin-polarised) on 16 vCPUs (AMD EPYC), summing to 35 s.", "The learned potential PET-OMat, finite-difference Hessian to precondition DFT's relaxation, 2 runs (3 atoms): 7 to 9 s each on 4 vCPUs (Intel Xeon).", "VASP, rVV10 relaxation, 2 runs (3 atoms, 3 steps): 31 s (648 k-points) and 54 s (3,584 k-points) on 16 vCPUs (AMD EPYC).", "VASP, rVV10 single point with band energies (3 atoms, 1,440 k-points, bands at 248 k-points): 18 s on 16 vCPUs (AMD EPYC).", "Together these used 38 vCPU-minutes."]}}